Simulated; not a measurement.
{"formula": "Ba2LaPd", "space_group": "P4/nmm", "property": "electric field gradients and quadrupole couplings", "method": {"name": "r²SCAN", "program": "dft", "known_error": "In our tests on 74 crystals, none a known magnet or with a U, 83 quadrupole couplings lay typically 10% from the measured ones, but small ones can be far off, and in four salts with nearly degenerate d orbitals Fe's Mössbauer splittings were mostly 1.6 to 3 times too large."}, "notes": ["The gradients are for atoms at rest. Vzz is the tensor's principal value of largest size. A coupling is the size of eQVzz/h, for the isotope's tabulated quadrupole moment Q (Stone, IAEA, INDC(NDS)-0833, 2021). A site's number counts its element's sites in the structure's order.", "The remaining notes are on the crystal's structure and ground state.", "r²SCAN can give a metal moments that are too large, or that the real one lacks, and can choose the wrong order."], "caution": "Some of these results are doubtful; see the notes after them.", "values": {"sites": {"Ba1": {"Vzz_1e21_V_per_m2": -5.01, "asymmetry": 0.0, "isotope": "137Ba", "quadrupole_coupling_size_MHz": 28.6, "highest_NQR_line_MHz": 14.3}, "Ba2": {"Vzz_1e21_V_per_m2": null}, "La": {"Vzz_1e21_V_per_m2": 6.44, "asymmetry": 0.0, "Vzz_axis": "along c (towards a neighbouring Pd)", "isotope": "139La", "quadrupole_coupling_size_MHz": 32.1, "highest_NQR_line_MHz": 6.87}, "Pd": {"Vzz_1e21_V_per_m2": null}}}, "structure": {"origin_choice": 2, "cell": {"a": 4.274, "c": 20.358}, "sites": [["Ba", "2c", 0.25, 0.25, 0.0881], ["Ba", "2c", 0.25, 0.25, 0.7323], ["La", "2c", 0.25, 0.25, 0.4323], ["Pd", "2c", 0.25, 0.25, 0.577]], "relaxed_in": "r²SCAN", "starting_structure": "a calculated one from the Alexandria database"}, "ground_state": {"method": "r²SCAN", "program": "dft", "energy_above_hull_meV_per_atom": 40, "magnetic_order": "ferromagnetic", "kind_of_order_is_decided_in_this_method": false}, "notes_on_the_results": {"notes": ["In 10²¹ V/m², Vzz comes out as −9.08 (asymmetry 0.00) at Ba2 and +0.15 (asymmetry 0.00) at Pd. That isn't given as a value, since it changes much with the k-points.", "At La, a coarser mesh of k-points changes the gradient by 9%.", "At Ba1, a coarser mesh of k-points may change the gradient by up to a quarter, or by 0.04 × 10²¹ V/m² where it is small.", "The gradients are those of the magnetic state, whose order, uneven filling of the orbitals or slight distortion can give a site a gradient or an asymmetry that the structure's symmetry forbids. Where it makes a site's atoms differ, the largest is given. Vzz runs from +5.46 to +6.44 at La, from −5.01 to −4.84 at Ba1, from −9.08 to −7.99 at Ba2 and from −0.12 to +0.15 at Pd. An NQR line leaves out the hyperfine field of that order, which would split it.", "The remaining notes are on the crystal's structure and ground state.", "The magnetic order is undecided, since no other order was obtained on this structure.", "A distortion to a lower symmetry shifts atoms by up to 0.02 Å, which is averaged out in the structure that is given."]}, "run_times": {"this_property": ["r²SCAN single point with electric field gradients, 2 runs (16 atoms, spin-polarised): 4.0 min (128 k-points) and 59 min (242 k-points) on 16 vCPUs (AMD EPYC)."]}}